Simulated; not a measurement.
{"formula": "Ca2NbWN5", "space_group": "Cmc2_1", "property": "electric field gradients and quadrupole couplings", "method": {"name": "r²SCAN", "program": "dft", "known_error": "In our tests on 74 crystals, 83 quadrupole couplings of various elements lay typically 10% from the measured ones, and within 25% four times in five, though small ones can be far off."}, "notes": ["The gradients are for atoms at rest. Vzz is the tensor's principal value of largest size. A coupling is the size of eQVzz/h, for the isotope's tabulated quadrupole moment Q (Stone, IAEA, INDC(NDS)-0833, 2021). A site's number counts its element's sites in the structure's order.", "Spin–orbit coupling is left out, which can move the gradients at and beside W. In our tests it moved some heavy elements' by next to nothing, and Bi's in Bi₂Se₃ by over half.", "We haven't compared a gradient at W with measurement, so the known error doesn't cover it.", "The remaining notes are on the crystal's structure and ground state.", "The gap in r²SCAN is typically 20 to 30% too narrow, by our tests."], "caution": "Some of these results are doubtful; see the notes after them.", "values": {"sites": {"Ca1": {"Vzz_1e21_V_per_m2": -2.86, "asymmetry": 0.21, "isotope": "43Ca", "quadrupole_coupling_size_MHz": 2.82, "highest_NQR_line_MHz": 0.602}, "Ca2": {"Vzz_1e21_V_per_m2": -1.17, "asymmetry": 0.17, "isotope": "43Ca", "quadrupole_coupling_size_MHz": 1.15, "highest_NQR_line_MHz": 0.246}, "Nb": {"Vzz_1e21_V_per_m2": 8.43, "asymmetry": 0.21, "Vzz_axis": "at 76° to its shortest bond (to N)", "isotope": "93Nb", "quadrupole_coupling_size_MHz": 65.2, "highest_NQR_line_MHz": 10.8}, "W": {"Vzz_1e21_V_per_m2": 24.1, "asymmetry": 0.41}, "N1": {"Vzz_1e21_V_per_m2": 0.8, "asymmetry": 0.93, "isotope": "14N", "quadrupole_coupling_size_MHz": 0.397, "highest_NQR_line_MHz": 0.39}, "N2": {"Vzz_1e21_V_per_m2": 1.16, "asymmetry": 0.46, "isotope": "14N", "quadrupole_coupling_size_MHz": 0.573, "highest_NQR_line_MHz": 0.496}, "N3": {"Vzz_1e21_V_per_m2": 3.06, "asymmetry": 0.88, "isotope": "14N", "quadrupole_coupling_size_MHz": 1.51, "highest_NQR_line_MHz": 1.47}, "N4": {"Vzz_1e21_V_per_m2": -2.43, "asymmetry": 0.7, "isotope": "14N", "quadrupole_coupling_size_MHz": 1.2, "highest_NQR_line_MHz": 1.11}, "N5": {"Vzz_1e21_V_per_m2": -2.24, "asymmetry": 0.56, "isotope": "14N", "quadrupole_coupling_size_MHz": 1.11, "highest_NQR_line_MHz": 0.986}}}, "structure": {"cell": {"a": 3.298, "b": 13.641, "c": 10.892}, "sites": [["Ca", "4a", 0, 0.0937, 0], ["Ca", "4a", 0, 0.1448, 0.3408], ["Nb", "4a", 0, 0.2271, 0.6178], ["W", "4a", 0, 0.4465, 0.2276], ["N", "4a", 0, 0.0441, 0.6389], ["N", "4a", 0, 0.2778, 0.0076], ["N", "4a", 0, 0.3137, 0.261], ["N", "4a", 0, 0.3587, 0.6596], ["N", "4a", 0, 0.4961, 0.8764]], "relaxed_in": "r²SCAN", "starting_structure": "a calculated one from the Alexandria database"}, "ground_state": {"method": "r²SCAN", "program": "dft", "energy_above_hull_meV_per_atom": 41, "magnetic_order": "none"}, "notes_on_the_results": {"notes": ["By Löwdin's projections, Nb's d orbitals hold 3.53 electrons, and dxy + dx²−y² − (dxz + dyz)/2 − dz² is +0.15, with z along the axis of Vzz. These counts move charge from anions to cations, so they compare only between sites with like neighbours, and to about 0.03 electron. A positive imbalance makes Vzz more positive, but uneven p orbitals, which aren't counted, often outweigh it.", "Where the asymmetry is near 1, Vzz's sign and axis say little."]}, "run_times": {"this_property": ["r²SCAN single point with electric field gradients (18 atoms, 180 k-points): 32 s on 4 vCPUs (AMD EPYC).", "r²SCAN single point (18 atoms, 180 k-points): 45 s on 4 vCPUs (AMD EPYC).", "Together these used 5.1 vCPU-minutes."]}}